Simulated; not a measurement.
{"formula": "TiWB4", "space_group": "Immm", "property": "electric field gradients and quadrupole couplings", "method": {"name": "r²SCAN", "program": "dft", "known_error": "In our tests on 74 crystals, 83 quadrupole couplings of various elements lay typically 10% from the measured ones, and within 25% four times in five, though small ones can be far off."}, "notes": ["The gradients are for atoms at rest. Vzz is the tensor's principal value of largest size. A coupling is the size of eQVzz/h, for the isotope's tabulated quadrupole moment Q (Stone, IAEA, INDC(NDS)-0833, 2021).", "Spin–orbit coupling is left out, which can move the gradients at and beside W. In our tests it moved some heavy elements' by next to nothing, and Bi's in Bi₂Se₃ by over half.", "We haven't compared a gradient at W with measurement, so the known error doesn't cover it."], "caution": "Some of these results are doubtful; see the notes after them.", "structure": {"cell": {"a": 3.044, "b": 5.264, "c": 6.407}, "sites": [["Ti", "2a", 0, 0, 0], ["W", "2c", 0.5, 0.5, 0], ["B", "8l", 0, 0.3341, 0.2531]], "relaxed_in": "r²SCAN", "starting_structure": "a calculated one from the Alexandria database"}, "values": {"sites": {"Ti": {"Vzz_1e21_V_per_m2": 2.0, "asymmetry": 0.59, "isotope": "49Ti", "quadrupole_coupling_size_MHz": 11.9, "highest_NQR_line_MHz": 2.46}, "W": {"Vzz_1e21_V_per_m2": -8.75, "asymmetry": 0.64}, "B": {"Vzz_1e21_V_per_m2": 0.31, "asymmetry": 0.81, "Vzz_axis": "at 63° to its shortest bond (to B)", "isotope": "11B", "quadrupole_coupling_size_MHz": 0.308, "highest_NQR_line_MHz": 0.17}}}, "ground_state": {"method": "r²SCAN", "program": "dft", "energy_above_hull_meV_per_atom": 87, "magnetic_order": "none"}, "notes_on_the_results": {"notes": ["By Löwdin's projections, B's p orbital along the axis of Vzz holds 0.90 electrons, and the two across it 0.88 each on average. These counts move charge from anions to cations, so they compare only between sites with like neighbours, and to about 0.03 electron. In our tests an imbalance of under 0.2 electron followed the gradient poorly.", "At Ti and W, a coarser mesh of k-points may change the gradient by up to a quarter, or by 0.04 × 10²¹ V/m² where it is small.", "Where the asymmetry is near 1, Vzz's sign and axis say little."]}, "run_times": {"this_property": ["r²SCAN single point with electric field gradients (6 atoms, 9,720 k-points): 18 s on 16 vCPUs (AMD EPYC).", "r²SCAN single point with electric field gradients (6 atoms, 3,600 k-points): 15 s on 4 vCPUs (AMD EPYC).", "r²SCAN single point (6 atoms, 1,728 k-points): 15 s on 4 vCPUs (AMD EPYC).", "Together these used 6.8 vCPU-minutes."]}}